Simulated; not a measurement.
{"formula": "C14H14N8S4", "space_group": "P2_1/c", "property": "effective masses", "method": {"name": "r²SCAN+rVV10 without spin–orbit coupling or phonons, as the bare bands' conductivity masses, averaged over each edge's carriers at 300 K", "program": "The DFT code and BoltzTraP2 26.3.1"}, "notes": ["A carrier's mass is the harmonic mean over directions.", "The distance to the next band is the least at one k-point, among the states within 0.1 eV of the edge.", "A density-of-states mass gives the effective density of states at 300 K, and can lie under the conductivity mass where a band isn't parabolic.", "Values are capped at 50 mₑ. A heavier mass is only rough, and the interpolation's noise can make it far too light.", "Coordinates of k are in the reciprocal axes of the conventional cell.", "The remaining notes are on the crystal's structure and ground state.", "In a crystal of molecules, the gap in r²SCAN+rVV10 was typically 35 to 45% narrower than by G₀W₀ in our tests."], "caution": "Some of these results are doubtful; see the notes after them.", "structure": {"cell": {"a": 6.992, "b": 7.731, "c": 16.654, "beta": 104.21}, "sites": [["C", "4e", 0.0264, 0.0678, 0.1244], ["C", "4e", 0.0884, 0.5353, 0.9891], ["C", "4e", 0.1414, 0.0194, 0.4178], ["C", "4e", 0.2095, 0.66, 0.0377], ["C", "4e", 0.2555, 0.2109, 0.7003], ["C", "4e", 0.3051, 0.5511, 0.8974], ["C", "4e", 0.3693, 0.7246, 0.0121], ["H", "4e", 0.0558, 0.1155, 0.3775], ["H", "4e", 0.1443, 0.0809, 0.9642], ["H", "4e", 0.1827, 0.7091, 0.0948], ["H", "4e", 0.223, 0.0599, 0.8714], ["H", "4e", 0.3486, 0.5107, 0.8419], ["H", "4e", 0.3996, 0.228, 0.6016], ["H", "4e", 0.4622, 0.6772, 0.549], ["N", "4e", 0.1143, 0.0514, 0.9024], ["N", "4e", 0.1602, 0.1101, 0.085], ["N", "4e", 0.2837, 0.233, 0.1284], ["N", "4e", 0.4175, 0.6725, 0.943], ["S", "4e", 0.0503, 0.1792, 0.218], ["S", "4e", 0.3875, 0.0607, 0.763]], "relaxed_in": "r²SCAN+rVV10", "starting_structure": "a measured one from the Crystallography Open Database"}, "values": {"electron_mass_mₑ": "over 50", "electron_masses_by_direction_mₑ": {"along a": "over 50", "along b": "over 50", "normal to the ab plane": "over 50"}, "electron_density_of_states_mass_mₑ": 19, "effective_density_of_conduction_states_at_300_K_per_cm3": 2.1e+21, "conduction_bottom_at": "near k = (0.13, 0, 0.2)", "distance_to_the_next_conduction_band_eV": 0.0, "hole_mass_mₑ": 40, "hole_masses_by_direction_mₑ": {"along b": 25, "at 31° from [101]": 41, "at 14° from [10−1]": "over 50"}, "hole_density_of_states_mass_mₑ": 18, "effective_density_of_valence_states_at_300_K_per_cm3": 1.9e+21, "valence_top_at": "Γ", "distance_to_the_next_valence_band_eV": 0.0}, "ground_state": {"method": "r²SCAN+rVV10", "program": "dft", "energy_above_hull_meV_per_atom": 209, "magnetic_order": "none"}, "notes_on_the_results": {"notes": ["Electrons, whose edge lies at a point near k = (0.13, 0, 0.2): 96 mₑ along a, 100 along b and 160 normal to the ab plane, with a harmonic mean of 110. Their density-of-states mass, with all bands and valleys, is 19.4 mₑ. At the edge's own wavevector, the next band lies 0.03 eV higher. Among the states within 0.1 eV of the edge, that vertical distance falls to zero.", "The valence band comes within 0.02 eV of its top at a point near k = (0.13, 0, 0.2) too.", "Holes, whose edge lies at Γ: 24.8 mₑ along b, 41.1 at 31° from [101] and 110 at 14° from [10−1], with a harmonic mean of 40.5. Their band comes within 0.02 eV of that edge at a point near k = (0.13, 0, 0.2), where the gap counts as direct. Their density-of-states mass, with all bands and valleys, is 17.9 mₑ. At the edge's own wavevector, the next band lies 0.02 eV lower. Among the states within 0.1 eV of the edge, that vertical distance falls to zero.", "HSE06 puts the conduction bottom near k = (0.2, 0, −0.53), so the electrons' masses may differ from these.", "HSE06 puts the valence top near k = (0.2, 0, −0.53), so the holes' masses may differ from these.", "The interpolation failed our checks on a uniform k-mesh of 60 points, so these masses are from one of 168, with any finer points near the band edges.", "The remaining notes are on the crystal's structure and ground state.", "Its volume ends 8% smaller than in the measured structure from which it began. The calculation leaves out thermal and zero-point expansion."], "on_the_method": {"known_error": "We have no test on crystals of molecules or on bands as narrow as its electrons' and holes', whose masses depend strongly on the functional, and whose real carriers often hop as small polarons."}}, "run_times": {"this_property": ["r²SCAN+rVV10 single point with band energies, 11 runs (80 atoms, 12 k-points): from 8 s (bands at 2 k-points) to 2.3 min (bands at 320 k-points) on 16 vCPUs, summing to 10 min.", "BoltzTraP2, band interpolation and Boltzmann transport, 2 runs (80 atoms, 7 bands): 3 s (52 irreducible k-points) and 4 s (376 irreducible k-points) on 4 vCPUs (Intel Xeon).", "Together these used 2.8 vCPU-hours."]}}